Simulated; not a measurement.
{"formula": "CaNbF6", "space_group": "C2/m", "property": "magnetic ordering temperature, exchange couplings and magnons", "method": {"name": "r²SCAN fit to collinear orders' energies, with a classical Monte Carlo", "program": "The DFT code and UppASD 6.0.2", "known_error": "On insulators in our tests, it came within a quarter of the measured ordering temperature for 8 of 17, and was mostly too high."}, "notes": ["These values belong to the calculated collinear order, which may well not be the real one, and another order would have others.", "The couplings are from the energies of collinear orders, with the relaxed crystal held. 14 runs were made, in cells of up to 64 atoms. The k-meshes have 18 to 36 points.", "The Curie–Weiss temperature is much rougher than an ordering temperature, and can have the wrong sign where couplings compete.", "A coupling's neighbours are the number of such pairs that an atom of its first site has, on average.", "With the same couplings, quantum spins S would have mean-field and Curie–Weiss temperatures (S + 1)/S times as large as these classical ones.", "The remaining notes are on the crystal's structure and ground state.", "r²SCAN can choose the wrong magnetic order, or give one to a crystal that really has none."], "caution": "The crystal's structure or ground state is in some doubt; see the notes after the results.", "structure": {"cell": {"a": 10.017, "b": 6.092, "c": 5.872, "beta": 122.55}, "sites": [["Ca", "2a", 0, 0, 0], ["Nb", "2d", 0, 0.5, 0.5], ["F", "4i", 0.2665, 0, 0.2531], ["F", "8j", 0.0006, 0.2624, 0.7312]], "relaxed_in": "r²SCAN", "starting_structure": "a calculated one, made by putting other elements into a structure from the Materials Project or the Crystallography Open Database and relaxing it with the learned potential PET-OMat"}, "values": {"curie_temperature_K": 0.85, "mean_field_temperature_K": 1.2, "curie_weiss_temperature_K": 1.2, "model_keeps_the_order": true, "magnon_bandwidth_meV": 1.1, "spin_wave_stiffness_meV_Å2": 2.6, "exchange_stiffness_pJ_per_m": 0.01, "mean_spins_with_what_they_induce_μB": {"Nb": 1.0}, "chief_couplings": [{"pair": "Nb–Nb", "distance_Å": 5.87, "neighbours": 6, "J_meV": 0.05}, {"pair": "Nb–Nb", "distance_Å": 6.1, "neighbours": 6, "J_meV": 0.01}, {"pair": "Nb–Nb", "distance_Å": 8.46, "neighbours": 6, "J_meV": -0.01}]}, "ground_state": {"method": "r²SCAN", "program": "dft", "energy_above_hull_meV_per_atom": 28, "magnetic_order": "ferromagnetic", "kind_of_order_is_decided_in_this_method": false}, "notes_on_the_results": {"notes": ["They are fitted to E = −Σ J e·e over pairs of unit vectors, so a positive J favours parallel spins. There are 6 couplings, out to 8.5 Å, which take in those of longer bonds. The fit misses the energies by 0.00 meV per spin, where those energies span 0.28 meV per spin.", "All of one atom's couplings add up to: Nb +0.31 meV.", "In the model this order is stable against every small turn, so no spiral, canting or other order lies lower.", "The magnons are from linear spin-wave theory without anisotropy. Their stiffness is the geometric mean of three principal values that run from 1.7 to 6.1 meV Å².", "The remaining notes are on the crystal's structure and ground state.", "The crystal's structure is within 0.1 Å of space group R-3m.", "The crystal's relaxation began in space group Fm-3m with 8 atoms in the primitive cell, and didn't keep that symmetry.", "The magnetic order is undecided, since the lowest states are too close to rank with confidence.", "The gap depends on the order: in r²SCAN and on the same k-points, another state, with opposed spins and no net moment, has a gap that is 0.07 eV wider.", "Without a U, the gap in r²SCAN of a compound with moments on an open d shell can be several times too narrow."]}, "run_times": {"this_property": ["r²SCAN single point, 14 runs (spin-polarised): from 15 s (32 atoms, 36 k-points) to 45 s (64 atoms, 18 k-points) on 16 vCPUs (AMD EPYC), summing to 7.0 min.", "UppASD, classical Heisenberg Monte Carlo temperature scan with the model's ground state and spin waves (4 spins and 36 couplings per cell, supercells of some thousands of spins): 27 s on 16 vCPUs (AMD EPYC).", "Together these used 2.0 vCPU-hours."]}}